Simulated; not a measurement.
{"formula": "Zr3Mn2", "space_group": "C2/c", "property": "plasma frequency and Fermi velocity", "method": {"name": "r²SCAN", "program": "The DFT code and BoltzTraP2 26.3.1", "known_error": "In our tests on 28 metals, its plasma frequencies missed the measured ones by 13% in the median and were mostly too high, most of all in the magnets Fe and FeSn, at 1.7 and 2.6 times the measured."}, "notes": ["BoltzTraP2 interpolated the bands from 768 irreducible k-points. The sums over the Fermi surface are at 300 K, without spin–orbit coupling. The plasma frequency is Drude's, unscreened. All electrons are taken to have one mean free path λ, which isn't calculated. Correlations that make electrons heavier are left out.", "These are the figures of the magnetic order that is given, and can change much with that order.", "The remaining notes are on the crystal's structure and ground state.", "r²SCAN can give a metal moments that are too large, or that the real one lacks, and can choose the wrong order.", "r²SCAN's large moments on Mn made several metals' volumes over 5% too large in our tests."], "structure": {"cell": {"a": 7.62, "b": 7.567, "c": 7.578, "beta": 114.47}, "sites": [["Zr", "4e", 0, 0.1827, 0.25], ["Zr", "8f", 0.1799, 0.4453, 0.9618], ["Mn", "8f", 0.1006, 0.179, 0.6488]], "relaxed_in": "r²SCAN", "starting_structure": "a calculated one from the Open Quantum Materials Database"}, "values": {"plasma_frequency_eV": 2.39, "rms_fermi_velocity_1e5_m_per_s": 2.08, "resistivity_times_mean_free_path_1e-16_ohm_m2": 19.4, "lowest_plasma_frequency_eV": 2.09, "highest_plasma_frequency_eV": 2.55, "resistivity_times_mean_free_path_along_best_axis_1e-16_ohm_m2": 17.5, "resistivity_times_mean_free_path_along_worst_axis_1e-16_ohm_m2": 24.8, "spin_polarisation_of_current_percent": 2}, "ground_state": {"method": "r²SCAN", "program": "dft", "energy_above_hull_meV_per_atom": 103, "magnetic_order": "ferromagnetic"}, "notes_on_the_results": {"notes": ["The plasma frequency is 2.55 eV at 12° from the normal to the bc plane, 2.51 along b and 2.09 at 12° from c, with a root mean square of 2.39.", "The resistivity times λ is 24.8 × 10⁻¹⁶ Ω m² at 10° from c and 17.5 across that direction, with a harmonic mean of 19.4.", "The mean plasma frequency is 1.71 eV for the majority spin and 1.68 eV for the minority spin, which add in squares. In these sums the two spins have 0.49 and 0.53 states per eV and atom, with root-mean-square velocities of 2.14 and 2.02 × 10⁵ m/s. With one relaxation time, the current's spin polarisation is 2%, in favour of the majority spin."]}, "run_times": {"this_property": ["r²SCAN single point with band energies, 6 runs (10 atoms, 484 k-points, spin-polarised): from 18 s (bands at 105 k-points) to 81 s (bands at 384 k-points) on 16 vCPUs, summing to 3.5 min.", "BoltzTraP2, band interpolation and Boltzmann transport, 3 runs (10 atoms, 15 bands): from 4 s (105 irreducible k-points) to 6 s (768 irreducible k-points) on 4 vCPUs (AMD EPYC), summing to 15 s.", "Together these used 57 vCPU-minutes."]}}